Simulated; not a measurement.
{"material": "I4/mmm In(101) on P-3m1 Ho₂O₂Se(0001)", "family": "metals on semiconductors and insulators", "design": {"substrate": "Ho2O2Se", "film": "In", "fit": 1}, "method": "One abrupt interface between two stoichiometric slabs in vacuum, at 0 K, with the film strained to the substrate. Indices are on the axes of each space group's standard setting. Each crystal was relaxed beforehand in r²SCAN+rVV10 in VASP. The learned potential PET-MAD ranked its faces and endings, and with D3 chose the arrangement, and but for magnetic metals and some other magnets set the film's thinning and inner displacements and each slab's far face, which DFT holds as they are. r²SCAN+rVV10 in our DFT code (PAW, 480 eV, dipole correction) relaxed up to 6 Å on each side of the interface, and the same atoms of each slab alone, for up to three pairs of endings. The values are those of the pair with the highest work of separation less the cost of its two cuts, which is the potential's less what the bare slabs gain in DFT. Band edges are those of the unstrained bulk crystals in HSE06, plus any spin–orbit shift from r²SCAN in VASP, lined up by the atoms' potentials in each slab's middle, and followed to the interface along any field there.", "check_against_measurements": {"summary": "The barriers were compared with published measurements on 249 pairs, whatever face was measured and with a pair's two barriers related by its measured gap, and were 0.45 eV off for electrons and 0.53 for holes (root mean square), with the largest misses on wide gaps. Their differences between two substrates under one metal beat predicting none, though for electrons only narrowly without the gaps of over 5 eV, but those between two metals on one substrate didn't: they were 0.44 eV off against 0.38, though 70% of those measured at 0.2 eV or more had the right sign. The works were compared with those of 62 pairs, mostly from liquid drops on ceramics or glass and then raised by 28% (the median by which the solid metals' calculated surface energies exceed their liquids' measured surface tensions), and were 0.76 J/m² too high on average, most of all on nitrides, SiC and diamond, and their differences were worse than predicting none (1.04 against 0.54 J/m²). The dipole is unchecked. Where two metals' barriers were calculated to differ by 0.65 eV or more, the measured difference was typically a third of that, so a ranking of metals is the calculation's, and may not hold in real contacts. The 25 electron barriers that were calculated at 0.6 eV or less, with 1.5 eV or more for holes, were 0.5 eV too low on average. About a fifth of the library was added after this comparison: most of its magnets, ordered alloys and semimetals, every crystal of over 24 atoms, and those with Pr, Nd or a noble gas. Eleven electron barriers with those metals, seven of them Cr's, were then 0.77 eV off, or 0.43 without Cr on BN, which was 2.2 eV too low. Three more were stopped unfinished.", "properties": {"electron barrier": {"bar": "missed, with an error in a change of substrate of 0.63 eV, against a bar of 0.40 and 1.31 for predicting no change", "least_change_taken_as_resolved": "0.65 eV"}, "hole barrier": {"bar": "missed, with an error in a change of substrate of 0.80 eV, against a bar of 0.40 and 1.71 for predicting no change", "least_change_taken_as_resolved": "0.8 eV"}}, "failed": {"a barrier's change between two metals on one substrate": "an error of 0.44 eV, against a bar of 0.40 and 0.38 for predicting no change", "work of separation": "an error in a change of 1.04 J/m², against a bar of 0.45 and 0.54 for predicting no change"}}, "warnings": ["The 4f electrons of Ho are held in the core, as for a trivalent atom, by pslibrary's PAW files with an added f projector that was set by agreement with VASP.", "Nothing tests how far the two crystals would react in time, or whether this interface could be grown. Other faces, endings or oxygen contents can give very different values."], "caution": "Some of these results are doubtful; see the notes after them.", "substrate": {"formula": "Ho2O2Se", "space_group": "P-3m1", "face": "(0001)", "cells_in_the_ending": 1, "outer_planes_before_relaxing": "O, Ho at 0.6 Å, Se at 2.5 Å", "on_the_relaxed_bare_face": "each element's outermost atom lies at a depth of 0.0 Å for O, 0.6 Å for Ho and 2.5 Å for Se", "hse06_gap_eV": 2.96, "r2scan_rvv10_gap_without_spin_orbit_coupling_eV": 2.48, "spin_orbit_coupling_included": true, "bare_ionisation_energy_eV": 4.87, "bare_electron_affinity_eV": 1.91}, "film": {"formula": "In", "space_group": "I4/mmm", "face": "(101)", "cells_in_the_ending": 1, "outer_planes_before_relaxing": "In, In at 2.7 Å", "note": "The lattice lengths are the unstrained crystal's, and the bare levels the strained film's.", "bare_work_function_eV": 4.02}, "fit": "4 cells of In(101) on 3 of Ho₂O₂Se(0001), with [1-1-1] along [1-100], in 37.3 Å² and 65 atoms; the film is strained by −0.8% and −1.4% in the plane and +2.0% along its normal", "values": {"electron_barrier_eV": 1.37, "hole_barrier_eV": 1.6, "work_of_separation_J_per_m2": 0.53, "shortest_distance_across_A": 2.6, "interface_dipole_eV": 0.75}, "standard_errors": {}, "definitions": {"electron_barrier_eV": "The substrate's conduction edge less the Fermi level.", "hole_barrier_eV": "The Fermi level less the substrate's valence edge.", "work_of_separation_J_per_m2": "The energy to part the interface into two relaxed slabs, with the film still strained.", "shortest_distance_across_A": "The shortest distance between an atom of the substrate and one of the film.", "interface_dipole_eV": "How far joining raises the film's levels against the substrate's, from where a common vacuum level puts them."}, "search": ["the learned potential PET-MAD, with D3's dispersion, relaxed 32 placings, and has a work of separation of 0.54 J/m² for this one", "Ho₂O₂Se ends, before relaxing and in one cell of its face, in O, Ho at 0.6 Å, Se at 2.5 Å", "the potential has no spin, and was given Y in place of Ho"], "other_endings": [], "bonding": "shortest distance across 2.60 Å (In–O, the film's atom first); contacts within 1.17 times their covalent radii and 0.7 Å of both atoms' shortest: In–Ho 2.7 per nm² at 3.59 Å", "structure": {"cell_A": [[0.0, 6.564, 0.0], [-5.684, -3.282, 0.0], [0.0, 0.0, 46.08]], "symbols": "O Ho Se Ho O O Ho Se Ho O O Ho Se Ho O O Ho Se Ho O O Ho Se Ho O O Ho Se Ho O O Ho Se Ho O O Ho Se Ho O O Ho Se Ho O In In In In In In In In In In In In In In In In In In In In", "substrate_atoms": 45, "positions_from_the_learned_potential_A": [[-3.79, 2.19, 6.9], [-1.9, 1.09, 7.47], [-3.79, 0.0, 9.47], [-3.79, 2.19, 11.47], [-1.89, 1.09, 12.06], [-3.79, 2.19, 13.75], [-1.89, 1.09, 14.31], [-3.79, 0.0, 16.27], [-3.79, 2.19, 18.24], [-1.89, 1.09, 18.8], [-3.79, 2.19, 20.49], [-1.9, 1.09, 21.05], [-3.79, 0.02, 23.07], [-3.79, 2.19, 25.09], [-1.88, 1.09, 25.6], [-0.0, 2.19, 6.9], [-3.79, 4.37, 7.47], [-0.0, 0.0, 9.47], [-0.0, 2.19, 11.47], [-3.79, -2.19, 12.06], [-0.0, 2.19, 13.75], [-3.79, -2.19, 14.31], [0.0, 0.0, 16.27], [-0.0, 2.19, 18.24], [-3.79, -2.19, 18.8], [-0.0, 2.19, 20.49], [-3.79, -2.19, 21.05], [-5.67, 3.27, 23.07], [-5.68, -1.09, 25.0], [-3.79, -2.17, 25.6], [-1.89, 5.47, 6.9], [-0.0, 4.37, 7.47], [-1.9, 3.28, 9.47], [-1.9, -1.1, 11.47], [-0.0, 4.38, 12.06], [-1.89, 5.47, 13.75], [-0.0, 4.38, 14.31], [-1.89, 3.28, 16.27], [-1.89, 5.47, 18.24], [-0.0, 4.38, 18.8], [-1.89, 5.47, 20.49], [-0.0, 4.38, 21.05], [-1.91, 3.28, 23.07], [-1.9, -1.09, 25.0], [-0.02, 4.37, 25.6], [-5.66, 2.22, 39.18], [-3.77, 2.2, 36.46], [-4.7, 3.84, 33.78], [-0.06, 5.45, 31.1], [-0.61, 4.02, 28.03], [-5.66, -1.06, 39.18], [-3.77, -1.08, 36.46], [-4.7, 0.56, 33.78], [-5.67, -1.12, 31.07], [-1.27, 0.74, 28.04], [-2.82, 3.86, 39.18], [-0.92, 3.85, 36.46], [-1.86, 5.48, 33.78], [-2.79, 3.87, 31.11], [-3.79, 2.2, 28.75], [-2.82, 0.58, 39.18], [-0.92, 0.56, 36.46], [-1.86, 2.2, 33.78], [-2.81, 0.48, 31.09], [-3.79, -1.46, 28.04]], "relaxed_positions_A": [[-3.79, 2.19, 6.9], [-1.9, 1.09, 7.47], [-3.79, 0.0, 9.47], [-3.79, 2.19, 11.47], [-1.89, 1.09, 12.06], [-3.79, 2.19, 13.75], [-1.89, 1.09, 14.31], [-3.79, 0.0, 16.27], [-3.79, 2.19, 18.24], [-1.89, 1.09, 18.8], [-3.79, 2.19, 20.49], [-1.89, 1.09, 21.05], [-3.79, 0.01, 23.01], [-3.79, 2.19, 25.04], [-1.88, 1.08, 25.52], [0.0, 2.19, 6.9], [-3.79, 4.37, 7.47], [-0.0, 0.0, 9.47], [-0.0, 2.19, 11.47], [-3.79, -2.19, 12.06], [0.0, 2.19, 13.75], [-3.79, -2.19, 14.31], [0.0, 0.0, 16.27], [0.0, 2.19, 18.24], [-3.79, -2.19, 18.8], [0.0, 2.19, 20.49], [-3.79, -2.19, 21.05], [-5.67, 3.27, 23.01], [-5.68, -1.09, 24.95], [-3.79, -2.18, 25.51], [-1.89, 5.47, 6.9], [-0.0, 4.37, 7.47], [-1.9, 3.28, 9.47], [-1.9, -1.1, 11.47], [0.0, 4.38, 12.06], [-1.89, 5.47, 13.75], [0.0, 4.38, 14.31], [-1.89, 3.28, 16.27], [-1.89, 5.47, 18.24], [0.0, 4.38, 18.8], [-1.89, 5.47, 20.49], [-0.0, 4.38, 21.05], [-1.91, 3.27, 23.01], [-1.9, -1.1, 24.96], [-0.01, 4.37, 25.51], [-5.66, 2.23, 39.15], [-3.76, 2.22, 36.42], [-4.7, 3.85, 33.75], [-0.04, 5.5, 31.05], [-0.73, 4.01, 28.08], [-5.66, -1.05, 39.15], [-3.76, -1.06, 36.42], [-4.7, 0.57, 33.75], [-5.63, -1.08, 31.01], [-1.25, 0.74, 28.02], [-2.82, 3.87, 39.15], [-0.92, 3.86, 36.42], [-1.86, 5.5, 33.75], [-2.77, 3.86, 31.03], [-3.82, 2.18, 28.63], [-2.82, 0.59, 39.15], [-0.92, 0.58, 36.42], [-1.86, 2.21, 33.75], [-2.79, 0.51, 31.03], [-3.82, -1.39, 28.09]], "largest_force_eV_per_A": 0.024}, "notes_on_the_results": {"known_limit": "Against measurements of liquid metals on crystals with a gap, this method's works of separation did worse than predicting no change. They are those of ideal, clean faces, and can be many times the measured ones, above all on diamond, SiC and nitrides. Where our DFT code holds a lanthanide's 4f shell in the core, it uses pslibrary's PAW files with an added f projector. That projector was set by agreement with VASP, so a repeat in VASP isn't wholly independent. ", "warnings": ["The calculated cell of In differs in shape from its measured one by over 5%, so the fit and the strains may not be the real crystal's."]}, "run_times": ["structure search with the learned potential PET-MAD and D3 (65 atoms): 114 s on 16 vCPUs (AMD EPYC).", "r²SCAN+rVV10 potentials and edges of a bulk crystal in our DFT code (5 atoms): 5 s on 16 vCPUs (AMD EPYC).", "HSE06 band edges of a bulk crystal in our DFT code (5 atoms): 34 s on 16 vCPUs (AMD EPYC).", "r²SCAN+rVV10 relaxation of a slab in our DFT code, 3 runs (20 to 65 atoms): 35 to 227 s each on 16 vCPUs (AMD EPYC).", "r²SCAN+rVV10 single point of a slab in our DFT code, 3 runs (20 to 65 atoms): 11 to 121 s each on 16 vCPUs (AMD EPYC)."]}